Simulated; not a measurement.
{"formula": "KNi2O4", "space_group": "P-1", "property": "effective masses", "method": {"name": "r²SCAN+U without spin–orbit coupling or phonons, as the bare bands' conductivity masses, averaged over each edge's carriers at 300 K", "program": "The DFT code and BoltzTraP2 26.3.1"}, "notes": ["A carrier's mass is the harmonic mean over directions.", "The distance to the next band is the least at one k-point, among the states within 0.1 eV of the edge.", "The moments are held in their order, which a real crystal may have lost at 300 K. Another order, even of nearly the same energy, can halve or double a heavy mass.", "Values are capped at 50 mₑ. A heavier mass is only rough, and the interpolation's noise can make it far too light.", "These masses can depend strongly on the U, and with the same U two codes differed by a quarter in one of our tests. Real carriers in such a crystal may hop as small polarons, which are left out.", "The remaining notes are on the crystal's structure and ground state.", "In our tests on oxides, the gap in r²SCAN with a U missed measured ones by 0.5 eV on average, and was about as often too wide as too narrow.", "r²SCAN+U can choose the wrong magnetic order, or give one to a crystal that really has none."], "caution": "Some of these results are doubtful; see the notes after them.", "structure": {"cell": {"a": 2.884, "b": 4.894, "c": 6.465, "alpha": 105.75, "beta": 91.29, "gamma": 92.19}, "sites": [["K", "1a", 0, 0, 0], ["Ni", "1f", 0.5, 0, 0.5], ["Ni", "1g", 0, 0.5, 0.5], ["O", "2i", 0.0211, 0.2105, 0.6549], ["O", "2i", 0.4763, 0.7335, 0.6582]], "relaxed_in": "r²SCAN+U (U = 2.4 eV on Ni)", "starting_structure": "a guess, made by putting other elements into another crystal's structure, and relaxing or resizing it with learned potentials"}, "values": {"electron_mass_mₑ": 1.8, "electron_masses_by_direction_mₑ": {"at 18° from the normal to the bc plane": 0.95, "at 18° from b": 2.1, "at 2° from the normal to the ab plane": 6.4}, "electron_density_of_states_mass_mₑ": 3.1, "effective_density_of_conduction_states_at_300_K_per_cm3": 1.3e+20, "distance_to_the_next_conduction_band_of_its_spin_eV": 0.07, "hole_mass_mₑ": 5.3, "hole_masses_by_direction_mₑ": {"at 4° from a": 2.2, "at 9° from b": 11, "at 6° from the normal to the ab plane": "over 50"}, "hole_density_of_states_mass_mₑ": 10, "effective_density_of_valence_states_at_300_K_per_cm3": 8.2e+20, "distance_to_the_next_valence_band_of_its_spin_eV": 0.94}, "ground_state": {"method": "r²SCAN+U", "program": "dft", "energy_above_hull_meV_per_atom": 45, "magnetic_order": "antiferromagnetic"}, "notes_on_the_results": {"notes": ["Holes: 2.17 mₑ at 4° from a, 11.0 at 9° from b and 63 at 6° from the normal to the ab plane, with a harmonic mean of 5.28. Their density-of-states mass, with all bands and valleys, is 10.2 mₑ. At the edge's own wavevector, the next band of its spin lies 1.24 eV lower. Among the states within 0.1 eV of the edge, that vertical distance falls to about 0.94 eV.", "The gap of these bands, 0.78 eV, is well under HSE06's, 2.10, but HSE06 can overstate the gaps of such compounds, so either may be the nearer.", "The magnetic cell is twice as large as the crystal's primitive cell. That folds the bands, so the next band can be the same one, brought from another wavevector.", "The remaining notes are on the crystal's structure and ground state.", "The crystal lies 45 meV per atom above another structure of this formula, one from our own calculations in space group P2_1/m.", "In rougher runs, whose k-points may differ, another magnetic order lies only 1.5 meV per magnetic atom above the one that is given, and has a gap in r²SCAN+U that is about 0.3 eV narrower."], "on_the_method": {"known_error": "We have no test on magnets or on bands as narrow as its holes', whose masses depend strongly on the functional and the U, and whose real carriers often hop as small polarons."}}, "run_times": {"this_property": ["r²SCAN+U single point with band energies, 6 runs (14 atoms, 240 k-points, spin-polarised): from 31 s (bands at 2 k-points) to 74 s (bands at 295 k-points) on 16 vCPUs (Intel Xeon), summing to 5.7 min.", "BoltzTraP2, band interpolation and Boltzmann transport (14 atoms, 8 bands, 693 irreducible k-points): 14 s on 4 vCPUs (Intel Xeon).", "Together these used 91 vCPU-minutes."]}}